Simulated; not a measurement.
{"formula": "GeSe", "space_group": "Pnma", "property": "lattice thermal conductivity", "of": {"temperature_K": 600}, "method": {"name": "the phonons' Boltzmann equation with three-phonon, four-phonon and isotope scattering, and wave-like tunnelling between branches, on forces from r²SCAN+rVV10", "program": "The DFT code, phono3py 4.13 and FourPhonon 1.3, with our own scripts for the force constants", "known_error": "In our test of r²SCAN+rVV10 near 300 K on 14 crystals of layers or chains, and none of molecules, it was typically a factor of 1.4 from the measured value, and mostly too high."}, "notes": ["The conductivity is a mean over directions, for the perfect lattice as it is at 0 K, whether or not that survives to this temperature.", "The force constants were fitted to the forces in 140 randomly displaced supercells, with Born charges found by perturbation theory with r²SCAN.", "Across weak bonds the value is the least sure: in three layered crystals, other random supercells moved it by 11 to 24%, and the ratio of the best direction to the worst by up to 37%.", "The strongest bonds set the cubic forces' share, which says little of a loosely held atom.", "The carriers' medians are weighted by the heat that each mode carries, and that of the free path needn't be the product of the other two. These medians follow whichever modes still carry the heat, so more scattering can raise them.", "The carriers' speed along a direction is only its part that way, and the figures that name no direction are of the mean.", "Branches are counted from the lowest at each wavevector.", "The phonons' mesh has 1,275 wavevectors, and a listed mode's share of the heat is that of all its equivalent wavevectors together. The modes nearest Γ also stand for the longer waves that the mesh misses, so their shares, and those of the lowest frequencies, depend on the mesh. The four-phonon rates are sampled at random, so the lifetime and share of a mode that is scattered mostly that way can be far off.", "Tunnelling between branches is in the conductivity, and is left out of the shares of the heat and of the medians. Tunnelling isn't calculated again for any figure in grains, with one isotope or without four-phonon scattering.", "The grains' walls are taken to scatter every phonon.", "Wavevectors q are in the reciprocal axes of the conventional cell.", "The remaining notes are on the crystal's structure and ground state.", "A real form can lie above another if it is made at high pressure or temperature. DFT can also misrank two forms, as r²SCAN puts rutile above anatase, and hcp Co above bcc."], "caution": "The crystal's structure or ground state is in some doubt; see the notes after the results.", "values": {"conductivity_W_per_m_K": 2.2, "conductivity_by_axis_W_per_m_K": {"a": 0.7, "b": 4.1, "c": 1.7}, "isotopically_pure_conductivity_W_per_m_K": 2.2, "conductivity_in_100_nm_grains_W_per_m_K": 1.9, "lattice_thermal_diffusivity_mm2_per_s": 1.3, "isochoric_heat_capacity_MJ_per_m3_K": 1.73, "heat_carriers": {"median_free_path_nm": 11, "median_speed_km_per_s": 1.7, "median_lifetime_ps": 5.9, "percent_of_heat_capacity_that_carries_half_the_heat": 3.5}, "heat_carriers_along_the_best_direction": {"median_speed_km_per_s": 1.6, "median_lifetime_ps": 5.6, "percent_of_heat_capacity_that_carries_half_the_heat": 2.8}, "heat_carriers_along_the_worst_direction": {"median_speed_km_per_s": 1.2, "median_lifetime_ps": 11, "percent_of_heat_capacity_that_carries_half_the_heat": 0.38}, "frequency_below_which_heat_is_carried_cm-1": {"50%": 49, "90%": 100}, "percent_of_heat_by_frequency_cm-1": {"0 to 20": 13, "20 to 40": 24, "40 to 60": 24, "60 to 80": 16, "80 to 100": 12, "100 to 120": 5, "over 120": 5}, "percent_of_heat_by_branch": {"1": 19, "2": 17, "3": 12, "4": 7, "5": 14, "6": 8, "7 to 24": 23}, "modes_that_carry_the_most_heat": [{"branch": 2, "at": "q = (0, 0, 1/15)", "equivalent_wavevectors": 2, "frequency_cm-1": 13, "speed_km_per_s": 2.6, "lifetime_ps": 82, "percent_of_heat": 1.6}, {"branch": 2, "at": "q = (0, 1/17, 0)", "equivalent_wavevectors": 2, "frequency_cm-1": 14, "speed_km_per_s": 2.6, "lifetime_ps": 57, "percent_of_heat": 1.2}, {"branch": 3, "at": "q = (0, 1/17, 0)", "equivalent_wavevectors": 2, "frequency_cm-1": 22, "speed_km_per_s": 4.1, "lifetime_ps": 20, "percent_of_heat": 1.1}, {"branch": 3, "at": "q = (1/5, 1/17, 0)", "equivalent_wavevectors": 4, "frequency_cm-1": 25, "speed_km_per_s": 3.5, "lifetime_ps": 15, "percent_of_heat": 1.1}, {"branch": 3, "at": "q = (0, 1/17, 1/15)", "equivalent_wavevectors": 4, "frequency_cm-1": 30, "speed_km_per_s": 3.9, "lifetime_ps": 11, "percent_of_heat": 1.0}, {"branch": 1, "at": "q = (0, 1/17, 1/15)", "equivalent_wavevectors": 4, "frequency_cm-1": 9, "speed_km_per_s": 2.0, "lifetime_ps": 38, "percent_of_heat": 0.9}, {"branch": 4, "at": "q = (1/5, 1/17, 2/15)", "equivalent_wavevectors": 8, "frequency_cm-1": 41, "speed_km_per_s": 3.2, "lifetime_ps": 9.3, "percent_of_heat": 0.8}, {"branch": 1, "at": "q = (1/5, 1/17, 1/15)", "equivalent_wavevectors": 8, "frequency_cm-1": 14, "speed_km_per_s": 1.8, "lifetime_ps": 23, "percent_of_heat": 0.8}], "heat_capacity_weighted_anharmonic_linewidth_percent_of_frequency": 2.5, "that_linewidth_without_four_phonon_scattering_percent": 1.5, "cubic_forces_at_classical_thermal_displacements_percent_of_harmonic": 26, "four_phonon_percent_of_heat_carrying_phonons_scattering": 20, "tunnelling_percent_of_conductivity": 6}, "structure": {"cell": {"a": 10.957, "b": 3.798, "c": 4.547}, "sites": [["Ge", "4c", 0.1242, 0.25, 0.1164], ["Se", "4c", 0.3518, 0.25, 0.9896]], "relaxed_in": "r²SCAN+rVV10", "starting_structure": "a measured one from the Crystallography Open Database"}, "ground_state": {"method": "r²SCAN+rVV10", "program": "dft", "energy_above_hull_meV_per_atom": 29, "magnetic_order": "none"}, "notes_on_the_results": {"notes": ["The conductivity would be 34% higher without four-phonon scattering, and 7% lower in the relaxation-time approximation.", "Our own correction for the longest sound waves, which phono3py's mesh samples poorly, gives 6% of the conductivity.", "A separate calculation of its harmonic spectrum, by frozen waves, found no imaginary mode at its own wavevectors.", "The remaining notes are on the crystal's structure and ground state.", "The crystal lies 29 meV per atom above another structure of this formula, one from Alexandria in space group R-3m.", "At its size, the gap in r²SCAN+rVV10 is typically 20 to 40% too narrow, by our tests, and can be under half the real one."]}, "run_times": {"this_property": ["Drawing of randomly displaced supercells: 1 s on 4 vCPUs (Intel Xeon).", "r²SCAN+rVV10 single point, 116 runs: from 11 s (24 atoms, 16 k-points) to 83 s (40 atoms, 12 k-points) on 16 vCPUs, summing to 61 min.", "r²SCAN+rVV10 single point, 28 runs (24 atoms, 12 k-points): 39 to 91 s each on 4 vCPUs, summing to 27 min.", "r²SCAN DFPT permittivity and Born charges with their ground state (8 atoms, 120 k-points, 288-point k-mesh for the field's response in a reduced basis): 3.1 min on 16 vCPUs (AMD EPYC).", "phono3py and FourPhonon, phonon Boltzmann transport with three-phonon scattering and randomly sampled four-phonon processes, after a fit of force constants to given forces (8 atoms, 1,275 three-phonon q-points): 2.7 min on 16 vCPUs (Intel Xeon).", "Together these used 20 vCPU-hours."]}}